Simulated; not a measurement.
{"formula": "PtTeS", "space_group": "P3m1", "property": "orbital make-up of the electronic states", "method": {"name": "r²SCAN+rVV10, with Löwdin's projections of the states", "program": "our DFT code", "known_error": "In our tests on 61 crystals, our DFT code and VASP agreed within 0.05 eV on a centre and 1 point on a share nine times in ten, but another choice of orbitals often changes a share by 10 to 60% of itself, and typically moves a centre by 0.1 eV, or by 0.3 for an early metal's d and 0.7 for a metal's p."}, "notes": ["Our DFT code projects the states on free atoms' orbitals, made orthogonal by Löwdin's method, and our own script averages over energy, so counts and shares are approximate.", "A shell's centre is the mean energy of the middle 80% of its filled states, over all its element's atoms, and its marks are the means around their 10% and 90% points. Its count includes its share of the bonds, so a formally empty shell has one too.", "Energies are from the Fermi level, and states are counted down to −12 eV, or −17 for Te 5s, Te 5p and S 3p. A shell may have gaps between its marks, so its centre is a mean and needn't be a level. Weight in a distant band can pull a mark far out, and the centre too.", "Densities of states are of both spins, and are converged to about 5%, except beside narrow peaks and in dips. Those at the Fermi level are averaged over about 0.1 eV, so beside a steep edge they take in its tail.", "The rest of the states lies in shells that aren't named, such as most elements' outer s, or in no orbital, as between the atoms. Most metals' empty p shells aren't projected on, so their neighbours' counts and shares take in part of that weight.", "These states are calculated without spin–orbit coupling, which would split Pt 5d and Te 5p."], "values": {"filled_shells": {"Pt 5d": {"electrons_per_atom": 8.5, "centre_eV": -4.47, "lower_mark_eV": -6.4, "upper_mark_eV": -2.5}, "Te 5s": {"electrons_per_atom": 1.9, "centre_eV": -12.18, "lower_mark_eV": -13.6, "upper_mark_eV": -6.1}, "Te 5p": {"electrons_per_atom": 3.9, "centre_eV": -4.31, "lower_mark_eV": -7.1, "upper_mark_eV": -1.4}, "S 3p": {"electrons_per_atom": 4.6, "centre_eV": -4.12, "lower_mark_eV": -6.9, "upper_mark_eV": -1.4}}, "states_at_the_fermi_level_per_eV_per_atom": 0.22, "mean_states_per_eV_per_atom_in_ranges_from_the_fermi_level": {"−1.5 to 0 eV": 0.26, "−0.3 to 0 eV": 0.13, "0 to 0.3 eV": 0.36, "0 to 1.5 eV": 0.56}, "shares_at_the_fermi_level_percent": {"Te 5p": 39, "Pt 5d": 30, "S 3p": 21, "Te 5s": 2, "the rest": 8}, "states_at_the_fermi_level_per_eV_per_atom_of_its_element": {"Pt 5d": 0.2, "Te 5s": 0.015, "Te 5p": 0.26, "S 3p": 0.14}}, "structure": {"cell": {"a": 3.827, "c": 4.959}, "sites": [["Pt", "1a", 0, 0, 0], ["Te", "1b", "1/3", "2/3", 0.2857], ["S", "1c", "2/3", "1/3", 0.7638]], "relaxed_in": "r²SCAN+rVV10", "starting_structure": "a calculated one from the Alexandria database"}, "ground_state": {"method": "r²SCAN+rVV10", "program": "our DFT code", "energy_above_hull_meV_per_atom": 54, "magnetic_order": "none"}, "notes_on_the_results": {"notes": ["Within 1.5 eV of the Fermi level the density of states, per eV and atom and averaged over about 0.1 eV, is highest (0.82) at the upper end of that range. Within 1.5 eV of the Fermi level it is lowest (0.12) at −0.25 eV."]}, "run_times": {"this_property": ["Our DFT code, r²SCAN+rVV10 single point with density of states (3 atoms, 847 k-points, 5,200-point k-mesh for the density of states): 36 s on 4 vCPUs (AMD EPYC)."]}}